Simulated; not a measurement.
{"formula": "Er3CuSnS7", "space_group": "P6_3", "property": "surface energy and band edges", "of": {"face": "(1 1 -2 1)", "terminations": ["S, with S at 0.67 Å, 2 Er (out of Er2Sn) at 1.00 Å, CuS at 1.66 Å, S at 2.00 Å, S at 2.32 Å and S at 2.72 Å beneath it as cut", "S, with S at 0.65 Å, Er at 1.15 Å, S at 1.24 Å, Sn (out of Er2Sn) at 1.46 Å, S at 1.91 Å, S at 2.30 Å and CuS at 2.67 Å beneath it as cut"]}, "method": {"name": "r²SCAN on a slab", "program": "our DFT code"}, "notes": ["The cut isn't flat, but goes round some atoms.", "The slab's two sides differ, so its energy and stress are their means, and any pair of numbers is in the order of the terminations.", "The slab is bare and stoichiometric. A learned potential (PET-OMat) chose its cut.", "The values leave out spin–orbit coupling.", "The remaining notes are on the crystal's structure and ground state.", "Er is calculated as trivalent, with its 4f electrons held in the core, so their moment and levels are left out. Its PAW file is pslibrary's, regenerated with an added f projector that was set by agreement with VASP.", "r²SCAN puts Cu's and Ag's filled d levels too high, so such a compound's gap is typically 0.6 to 1.1 eV too narrow, and can close.", "The ground state's values with spin–orbit coupling are our DFT code's without it, plus the changes that VASP finds in r²SCAN, since our DFT code can't add it with our PAW files that hold 4f electrons in the core."], "caution": "Some of these results are doubtful; see the notes after them.", "structure": {"cell": {"a": 9.634, "c": 6.234}, "sites": [["Er", "6c", 0.1553, 0.3604, 0], ["Cu", "2a", 0, 0, 0.1217], ["Sn", "2b", "1/3", "2/3", 0.4358], ["S", "2b", "1/3", "2/3", 0.8182], ["S", "6c", 0.0817, 0.5592, 0.2521], ["S", "6c", 0.1191, 0.2628, 0.5859]], "relaxed_in": "r²SCAN", "starting_structure": "a calculated one from the Materials Project", "slab": {"atoms": 120, "thickness_A": 19.1, "surface_cell": {"a": 11.47, "b": 11.47, "gamma": 93.3}}}, "values": {"mean_surface_energy_J_per_m2": null, "ionisation_energy_eV": null, "electron_affinity_eV": null}, "ground_state": {"method": "r²SCAN", "program": "our DFT code", "energy_above_hull_meV_per_atom": 31, "magnetic_order_without_4f_moments": "none"}, "notes_on_the_results": {"notes": ["As cut, the slab has an electric field inside, from a polar cut or from charge that passes between its sides, and it wasn't relaxed. Another termination of this face needn't have one. Such a field tilts a slab's levels, and makes its energy depend on its thickness. So its figures are unreliable, and none is given as a value.", "The cut breaks 14.5 Er–S (2.70 to 3.16 Å) bonds per nm², besides 0.8 Er–Cu (3.11 Å) contacts, for the two new faces together."], "on_the_method": {"known_error": "None applies, since it gives no value."}}, "run_times": {"this_property": ["The learned potential PET-OMat, first guess at the structure, which DFT may not use (24 atoms): 11 s on 4 vCPUs (AMD EPYC).", "The learned potential PET-OMat, screening and relaxations of candidate slabs, 5 runs (at most 128 atoms): from 76 s (1 face) to 7.6 min (13 faces) on 16 vCPUs (AMD EPYC), summing to 17 min.", "Our DFT code, r²SCAN relaxation in a fixed cell, 8 runs (cell with vacuum): from 34 s (48 atoms, 6 k-points, 5 steps) to 7.3 min (120 atoms, 3 k-points, 11 steps) on 16 vCPUs (Intel Xeon), summing to 17 min.", "Our DFT code, r²SCAN single point, 22 runs: from 23 s (72 atoms, 2 k-points, cell with vacuum) to 60 min (120 atoms, 25 k-points, cell with vacuum) on 16 vCPUs (Intel Xeon), summing to 2.6 h.", "Our DFT code, r²SCAN single point, 6 runs: from 47 s (24 atoms, 28 k-points) to 89 s (24 atoms, 30 k-points) on 4 vCPUs (Intel Xeon), summing to 6.2 min.", "Our DFT code, r²SCAN single point with band energies, 4 runs (bands at 14 k-points, cell with vacuum): from 2.2 min (72 atoms, 12 k-points) to 5.8 min (120 atoms, 8 k-points) on 16 vCPUs (Intel Xeon), summing to 16 min.", "Our DFT code, r²SCAN single point with band energies (24 atoms, 36 k-points, bands at 1 k-point): 51 s on 4 vCPUs (Intel Xeon).", "Our DFT code, HSE06 single point with band energies (24 atoms, 36 k-points, bands at 2 k-points): 4.9 min on 16 vCPUs (Intel Xeon).", "Our DFT code, HSE06 single point, 4 runs (cell with vacuum): from 35 min (48 atoms, 4 k-points) to 55 min (72 atoms, 2 k-points) on 16 vCPUs (Intel Xeon), summing to 2.8 h.", "Together these used 101 vCPU-hours.", "These runs were for 8 cuts of its faces together."]}}